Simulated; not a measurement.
{"step": "SiClN(C(CH3)(NCH3))(CH3)* → Me-amd* + SiCl*", "abbreviations": {"Me-amd": "N,N'-dimethylacetamidinate, C4H9N2"}, "face": "δ-Ni₂Si(100)", "about": "Part of a network of reactions for the thermal atomic layer deposition of Ni2Si on itself. The slab was cut from the crystal at rev-vdW-DF2's lattice (a = 5.016, b = 3.715, c = 7.040 Å), and is 6.9 Å thick, with its lowest 44% of atoms held and Ni outermost. In rev-vdW-DF2 it had the lowest surface energy, by only 1 to 3%, of 57 endings of 9 low-index faces that aren't polar, each in its smallest cell, at chemical potentials midway between those of the film's equilibria with its two neighbouring solids. In rev-vdW-DF2's tests of this slab with Cl, CO and an adatom, a finer k-mesh than the energies' moved an energy of adsorption by up to 0.007 eV (0.5%), a wider cell (where the site was the same) by 0.009 eV (0.7%), and more held layers by 0.07 eV (5.0%), where the percentages are of those energies' mean size. The film is taken to be this form of the crystal, though it may grow in another, or be amorphous.", "method": "Plane-wave PAW DFT in our DFT code. rev-vdW-DF2 made the structures and vibrations, from starts that learned potentials proposed, and r²SCAN+rVV10, optB88-vdW and RPBE are single points on those structures. optB88-vdW is close kin to rev-vdW-DF2, so their agreement shows little, and RPBE has no dispersion, so it binds large fragments too weakly. A star marks what is adsorbed. Each fragment is alone in its cell on a clean face, where a film that grows is crowded and rough. Energies are electronic, with no zero-point energy unless they say so. The slab is Ni48Si24, with its lowest 32 atoms held, in a cell of 1.05 nm² by 25 Å, with a dipole correction. Its k-mesh is 2×2 shifted for structures and 3×3 for energies, which are extrapolated from a Gaussian smearing of 0.2 eV. Each energy had a search for lower electronic states. rev-vdW-DF2's also tested for a magnet, and the other methods have spin only where it found one. Wavenumbers are with the slab held still, so by the reduced mass the stretch of a bond to one of its atoms is too low, by up to about half where that atom is much the lighter. Reactants and products are each at their lowest found, and apart, from runs that aren't among those timed here. Atoms count as bonded within 1.22 times the sum of their covalent radii plus 0.1 Å, and hollows of different stacking aren't told apart.", "search": "The learned potential PET-MAD began 18 scans and 40 guesses with the bonds half made, and refined the lowest, which it also tried at 24 other places. Another learned potential climbed from 32 copies of the lowest tops. DFT tried 2 of the lowest paths, and a lower one may exist. Moves between sites and conformers are taken to be faster than the step. One calculator jumped between all these structures, which is the likely cause of any warning on its trajectory's energy.", "known_errors": ["Against 15 barriers of small molecules on Ru, Rh, Ir and NiAl, derived from measurements (three are those of functionals that match molecular beams, one of them RPBE), the mean absolute error was 0.41 eV (46% of the mean size) in rev-vdW-DF2, 0.50 (55%) in r²SCAN+rVV10, 0.35 (39%) in optB88-vdW and 0.16 (18%) in RPBE. On average rev-vdW-DF2 put the 7 from the gas 0.56 eV (77%) too low, the 5 splittings on the surface 0.29 eV (31%) too low and the 3 recombinations 0.28 eV (22%) too high. In rev-vdW-DF2, 29 differences between them of over 0.2 eV (0.87 on average) were 58% off, and 86% had the right sign. So rev-vdW-DF2 missed our pass mark (0.2 eV and 25%, with differences under 50% off and 85% right in sign). RPBE met it. Trends between faces are barely tested. No measured case had a halogen, a precursor or a large ligand, or was on Mo or a silicide.", "A random 162 steps were searched again on PET-MAD alone, about three times as hard and from another seed. In rev-vdW-DF2 its top was over 0.1 eV lower (about 14% of a typical barrier) in 24, and that much higher in 11. Only 10 of the lower ones were converged saddles that lead to the products, and those were at most 0.5 eV lower.", "As a test of the program alone, VASP made r²SCAN+rVV10 single points on the same structures for 1099 steps of smaller fragments without spin. Its barriers differed from our DFT code's by a mean 0.004 eV (0.6% of their mean size), and by at most 0.03."], "outcome": "The top is a saddle that was converged on DFT's forces, with a negative curvature along its mode. DFT relaxations from its two sides gave the structures before and after it. Those could stop at 0.05 eV/Å, so either may be a shelf and no true minimum.", "top_above_the_reactants_eV": {"rev-vdW-DF2": 0.6, "r²SCAN+rVV10": 0.7, "optB88-vdW": 0.59, "RPBE": 0.58, "range": "0.12 eV, 19% of their mean size (0.11 eV without RPBE)"}, "reaction_energy_eV": {"rev-vdW-DF2": 0.29, "r²SCAN+rVV10": 0.44, "optB88-vdW": 0.28, "RPBE": 0.08, "range": "0.36 eV, 132% of their mean size (0.16 eV without RPBE)", "signs": "agree"}, "rates": {"about": "By transition-state theory, at kT/h over the highest in free energy of the top and the two sides, with no tunnelling, diffusion or count of equivalent paths. Where two fragments meet, a constant is per site, and is to be multiplied by both coverages. The adsorbate's atoms vibrate harmonically on a rigid slab, with imaginary modes and those under 50 cm⁻¹ raised to that, which understates the entropy of what is loosely bound.", "°C": [200, 300, 400], "forward": {"rev-vdW-DF2_zero_point_change_to_the_top_eV": -0.01, "rev-vdW-DF2_prefactor_over_the_top_at_300_°C_per_s": "1.9e+12", "log10_rate_constant_per_s": {"rev-vdW-DF2": [5.9, 7.1, 7.8], "r²SCAN+rVV10": [4.9, 6.2, 7.1], "optB88-vdW": [6.0, 7.1, 7.9], "RPBE": [6.2, 7.3, 8.0], "range": [1.3, 1.1, 0.9], "range_without_RPBE": [1.1, 0.9, 0.8]}}, "backward": {"rev-vdW-DF2_zero_point_change_to_the_top_eV": -0.01, "rev-vdW-DF2_prefactor_over_the_top_at_300_°C_per_s": "1.8e+12", "log10_rate_constant_per_s": {"rev-vdW-DF2": [9.0, 9.6, 10.0], "r²SCAN+rVV10": [9.5, 10.0, 10.3], "optB88-vdW": [9.0, 9.5, 9.9], "RPBE": [7.0, 7.9, 8.6], "range": [2.5, 2.1, 1.7], "range_without_RPBE": [0.5, 0.5, 0.4]}}}, "in_rev-vdW-DF2": {"apart": {"SiClN(C(CH3)(NCH3))(CH3)*": "N to 1 Ni; Si to 3 Ni and 1 Si", "Me-amd*": "N to 1 Ni; N to 1 Si", "SiCl*": "Si to 4 Ni and 1 Si"}, "along_the_path": {"before": {"eV_against_the_top_on_the_structures_mesh": -0.54, "parting_N11–Si16_Å": 1.89, "bonded": "N to 1 Ni (×2); Si to 4 Ni and 1 Si"}, "top": {"eV_against_the_top_on_the_structures_mesh": 0.0, "parting_N11–Si16_Å": 2.82, "bonded": "N to 1 Ni (×2); Si to 2 Ni and 1 Si"}, "after": {"eV_against_the_top_on_the_structures_mesh": -0.29, "parting_N11–Si16_Å": 4.22, "bonded": "N to 1 Ni (×2); Si to 4 Ni and 3 Si"}}, "at_the_top": {"bonds_to_the_slab_Å": {"N5–Ni(s)": [1.91], "N11–Ni(s)": [1.95], "Si16–Ni(s)": [2.22, 2.24], "Si16–Si(s)": [2.48]}, "own_bonds_Å": {"C1–N5": 1.47, "N5–C6": 1.33, "C6–C7": 1.51, "C6–N11": 1.35, "N11–C12": 1.47, "Si16–Cl17": 2.1}, "bader_charge_e": -0.06, "bader_charges_e": {"C1": 0.32, "N5": -1.1, "C6": 1.01, "C7": 0.02, "N11": -1.1, "C12": 0.32, "Si16": 1.05, "Cl17": -0.73}, "work_function_eV": {"clean": 4.95, "with_it": 4.18}, "d_band_centre_of_the_bonded_atoms_when_clean_eV": -1.48, "largest_move_of_a_slab_atom_Å": 0.63, "wavenumbers_cm-1": "113i 30 51 65 92 95 104 135 175 187 206 232 244 249 283 304 363 440 507 516 557 628 815 965 1001 1018 1066 1080 1104 1124 1137 1340 1351 1374 1400 1412 1429 1434 1445 1451 1464 1483 2896 2904 2944 2958 2969 3003 3014 3033 3067", "structure_Å": "C1 0.00 0.00 2.62; H2 0.69 -0.55 1.97; H3 0.55 0.28 3.54; H4 -0.82 -0.69 2.89; N5 -0.50 1.17 1.89; C6 -1.24 2.06 2.54; C7 -1.55 1.85 4.01; H8 -1.56 0.79 4.26; H9 -2.52 2.28 4.28; H10 -0.78 2.33 4.64; N11 -1.71 3.18 1.94; C12 -2.32 4.20 2.80; H13 -2.34 5.15 2.25; H14 -3.37 3.95 3.05; H15 -1.76 4.37 3.73; Si16 0.63 4.30 0.82; Cl17 1.14 4.82 2.79; Ni(s) 0.09 1.26 0.08; Ni(s) -2.19 3.50 0.08; Si(s) -0.24 3.25 -1.26; Ni(s) -0.62 5.49 -0.57; Ni(s) 1.94 3.02 -0.47"}}, "run_times": ["a search for a fragment's poses with the learned potential PET-MAD (89 atoms): 627 s on 16 vCPUs (AMD EPYC).", "a search for a step's saddles with the learned potential PET-MAD (89 atoms): 1,136 s on 16 vCPUs (AMD EPYC).", "rev-vdW-DF2 search for a saddle and its ends in our DFT code, with the learned potential PET-MAD choosing the steps (89 atoms): 2,504 s on 16 vCPUs (AMD EPYC).", "rev-vdW-DF2 relaxation of a slab in our DFT code (72 atoms): 23 s on 16 vCPUs (AMD EPYC).", "rev-vdW-DF2 single point on a slab in our DFT code, with a search for lower electronic states, 3 runs (72 to 89 atoms): 17 to 573 s each on 16 vCPUs (AMD EPYC, Intel Xeon).", "r²SCAN+rVV10 single point on a slab in our DFT code, with a search for lower electronic states, 2 runs (72 to 89 atoms): 100 to 256 s each on 16 vCPUs (AMD EPYC).", "optB88-vdW single point on a slab in our DFT code, with a search for lower electronic states, 2 runs (72 to 89 atoms): 37 to 50 s each on 16 vCPUs (AMD EPYC).", "RPBE single point on a slab in our DFT code, with a search for lower electronic states, 2 runs (72 to 89 atoms): 30 to 47 s each on 16 vCPUs (AMD EPYC).", "searches for saddles and their ends with a learned potential, and not DFT (89 atoms): 11 s on one shared H100.", "rev-vdW-DF2 force constants of an adsorbate by finite differences in our DFT code, 3 runs (89 atoms): 412 to 1,692 s each on 16 vCPUs (AMD EPYC, Intel Xeon)."]}